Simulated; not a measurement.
{"formula": "In3Ga8Sn", "space_group": "P3m1", "property": "barrier to an atom's migration", "of": {"atom": "Ga", "mechanism": "interstitial", "path": "the easiest"}, "method": {"name": "a search for hops in the learned potential PET-MAD, which gave no path to be calculated in r²SCAN", "program": "UPET 0.3.1 and ASE 3.30", "known_error": "For self-interstitials in our tests, plain r²SCAN was within 0.06 eV of the measured barrier in four pure metals, and 0.8 eV above it in platinum."}, "notes": ["Within one search, any second potential only recalculates the energies, with no atom moved, and its figures aren't given here.", "The values leave out spin–orbit coupling.", "The remaining notes are on the crystal's structure and ground state.", "r²SCAN puts grey tin, the reference for Sn, about 0.1 eV per atom too far below white tin, the metal (against the real difference in Mehl et al., arXiv:2010.07168). So a metal's formation energy can be about 0.1 eV too high for each Sn atom, as our fit to measured intermetallics also finds, with a wide scatter. That changes its energy above the hull only where elemental Sn is a competing phase."], "structure": {"cell": {"a": 5.727, "c": 8.887}, "sites": [["In", "1a", 0, 0, 0], ["In", "1a", 0, 0, 0.3646], ["In", "1b", "1/3", "2/3", 0.484], ["Ga", "1c", "2/3", "1/3", 0.4297], ["Ga", "1c", "2/3", "1/3", 0.9273], ["Ga", "3d", 0.4944, 0.5056, 0.1748], ["Ga", "3d", 0.8392, 0.1608, 0.6791], ["Sn", "1b", "1/3", "2/3", 0.8448]], "relaxed_in": "r²SCAN", "starting_structure": "a calculated one from the Alexandria database"}, "values": {"barrier_eV": null}, "ground_state": {"method": "r²SCAN", "program": "dft", "energy_above_hull_meV_per_atom": 141, "magnetic_order": "none"}, "notes_on_the_results": {"notes": ["No barrier is given, since the perfect crystal is unstable in the learned potential PET-MAD: relaxed from small random shifts, its atoms end up to 2.0 Å from their sites, and its energy falls by 45 meV per atom, which is too far for the search to follow hops between those sites. That rests on structures that the potential relaxed and DFT didn't."]}, "run_times": {"this_property": ["The learned potential PET-MAD, relaxations and nudged elastic bands for an interstitial's hops, unfinished (73 atoms): 72 s on 16 vCPUs (AMD EPYC)."]}}